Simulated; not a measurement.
{"formula": "Ca2SbO2Se2", "space_group": "C2/m", "property": "relaxed structure and formation energy", "method": {"name": "r²SCAN", "program": "dft", "known_error": "On compounds other than oxides and halides in our tests, it missed measured formation enthalpies by 0.06 eV per atom and volumes by 1.6% on average. Its competing phases and elements may have used any of our builds. Put on one zero, their energies agreed within 0.13 meV per atom in nine of ten, but about one magnetic run in fifty ended in another state."}, "notes": ["A learned potential took the relaxation's first steps, and DFT finished it. No distortion of lower symmetry was looked for, except any that an order of spins or orbitals brings, so the crystal may be unstable against one.", "The values with spin–orbit coupling rest on a further run, with no atom moved. All the others leave it out.", "The hull is built from a list of measured and predicted phases of these elements, in the same method. Most of those were relaxed by a learned potential and then loosely by DFT, which in a few left the potential's cell as it was.", "The states at the Fermi level are averaged over about 0.1 eV.", "The formation energy is relative to fcc Ca, rhombohedral Sb, O₂ molecules and trigonal Se.", "Our list of phases has no other structure of this formula, so none was compared."], "structure": {"cell": {"a": 12.221, "b": 3.776, "c": 7.177, "beta": 121.93}, "sites": [["Ca", "4i", 0.1959, 0, 0.7611], ["Sb", "2a", 0, 0, 0], ["O", "4i", 0.1908, 0, 0.0796], ["Se", "4i", 0.445, 0, 0.6797]], "relaxed_in": "r²SCAN", "before_relaxation": {"source": "a calculated one from the Alexandria database", "space_group": "C2/m", "cell": {"a": 12.377, "b": 3.802, "c": 7.219, "beta": 121.43}, "sites": [["Ca", "4i", 0.1963, 0, 0.7634], ["Sb", "2a", 0, 0, 0], ["O", "4i", 0.1914, 0, 0.0827], ["Se", "4i", 0.4501, 0, 0.6808]]}}, "values": {"formation_energy_eV_per_atom": -1.916, "energy_above_hull_meV_per_atom": 131, "cohesive_energy_eV_per_atom": 4.41, "band_gap_eV": 0.0, "states_at_fermi_level_per_eV_per_atom": 0.2, "unenhanced_sommerfeld_coefficient_mJ_per_K2_per_mol_of_atoms": 0.47, "density_g_per_cm3": 4.63, "volume_Å3_per_atom": 20.08, "magnetic_order": "none", "formation_energy_with_spin_orbit_eV_per_atom": -1.911, "band_gap_with_spin_orbit_eV": 0.0, "states_at_fermi_level_with_spin_orbit_per_eV_per_atom": 0.2, "dimensions_of_bonding": 3, "is_polar": false, "nearest_neighbours_Å": {"Sb–O": 2.09, "Ca–O": 2.26, "Sb–Se": 2.77}, "neighbours": {"Ca": "3 O (2 at 2.26 and 1 at 2.32 Å) and 5 Se (2 at 3.28, 2 at 3.38 and 1 at 3.39 Å)", "Sb": "2 O at 2.09 Å (180° apart) and 4 Se at 2.77 Å [SbO₂Se₄ octahedron, angles 86 to 94°]", "O": "1 Sb at 2.09 Å and 3 Ca (2 at 2.26 and 1 at 2.32 Å)", "Se": "2 Sb at 2.77 Å (86° apart) and 5 Ca (2 at 3.28, 2 at 3.38 and 1 at 3.39 Å)"}, "shortest_distances_of_other_pairs_Å": {"Ca–Ca": 3.5, "Ca–Sb": 3.61, "Sb–Sb": 3.78}, "lowest_mixture_of_other_formulas": [{"formula": "Ca2Sb2O7", "space_group": "Imma", "share_of_atoms": 0.449, "formation_energy_eV_per_atom": -2.36, "structure_is_from": "the Materials Project"}, {"formula": "CaSe", "space_group": "Fm-3m", "share_of_atoms": 0.408, "formation_energy_eV_per_atom": -2.324, "structure_is_from": "the Materials Project"}, {"formula": "Sb2Se3", "space_group": "Pnma", "share_of_atoms": 0.136, "formation_energy_eV_per_atom": -0.287, "structure_is_from": "the Materials Project"}, {"formula": "Sb", "share_of_atoms": 0.007}], "energy_above_that_mixture_meV_per_atom": 131}, "notes_on_the_results": {"notes": ["Through its 3 O and 5 Se, Ca shares faces with 3 Ca and 1 Sb, edges with 6 Ca and 3 Sb, and corners with 4 Ca and 4 Sb. Through its 2 O and 4 Se, Sb shares faces with 2 Ca, edges with 6 Ca and 2 Sb, and corners with 8 Ca.", "No moments survive from a start with parallel spins."]}, "run_times": {"relaxation_and_ground_state": ["The learned potential PET-MAD, first guess at the structure, which DFT may not use (7 atoms): 14 s on 4 vCPUs (AMD EPYC).", "r²SCAN single point, 3 runs (7 atoms): from 10 s (240 k-points, light settings) to 15 s (240 k-points, spin-polarised, light settings) on 4 vCPUs (AMD EPYC), summing to 39 s.", "r²SCAN single point (7 atoms, 675 k-points): 11 s on 16 vCPUs (AMD EPYC).", "r²SCAN relaxation (7 atoms, 288 k-points, 7 steps): 18 s on 16 vCPUs (AMD EPYC).", "r²SCAN single point with band energies (7 atoms, 360 k-points, bands at 432 k-points): 12 s on 16 vCPUs (AMD EPYC).", "r²SCAN single point with density of states (7 atoms, 135 k-points, 1,080-point k-mesh for the density of states): 12 s on 16 vCPUs (AMD EPYC).", "r²SCAN+SOC single point with density of states (7 atoms, 135 k-points, 1,080-point k-mesh for the density of states): 38 s on 16 vCPUs (AMD EPYC).", "Together these used 28 vCPU-minutes."]}}